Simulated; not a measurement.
{"formula": "ScHf4S8", "space_group": "R-3m", "property": "relaxed structure and formation energy", "method": {"name": "r²SCAN", "program": "dft", "known_error": "On compounds other than oxides and halides in our tests, it missed measured formation enthalpies by 0.06 eV per atom and volumes by 1.6% on average. Its competing phases and elements may have used any of our builds. Put on one zero, their energies agreed within 0.13 meV per atom in nine of ten, but about one magnetic run in fifty ended in another state."}, "notes": ["A learned potential took the relaxation's first steps, and DFT finished it. No distortion of lower symmetry was looked for, except any that an order of spins or orbitals brings, so the crystal may be unstable against one.", "The values with spin–orbit coupling rest on a further run, with no atom moved. All the others leave it out.", "The hull is built from a list of measured and predicted phases of these elements, in the same method. Most of those were relaxed by a learned potential and then loosely by DFT, which in a few left the potential's cell as it was.", "In our tests the cohesive energies of 22 transition metals missed by 0.4 eV per atom on average, and a compound carries its elements' errors in proportion.", "The states at the Fermi level are averaged over about 0.1 eV.", "A label such as Hf1 counts that element's sites, in the structure's order.", "The formation energy is relative to hcp Sc (ferromagnetic in r²SCAN, unlike the real metal; the moments lower that metal by about 40 meV per Sc atom), hcp Hf and orthorhombic S₈.", "Our list of phases has no other structure of this formula, so none was compared."], "values": {"formation_energy_eV_per_atom": -1.87, "energy_above_hull_meV_per_atom": 0, "cohesive_energy_eV_per_atom": 5.96, "band_gap_eV": 0.0, "states_at_fermi_level_per_eV_per_atom": 0.3, "unenhanced_sommerfeld_coefficient_mJ_per_K2_per_mol_of_atoms": 0.72, "density_g_per_cm3": 6.23, "volume_Å3_per_atom": 20.81, "magnetic_order": "none", "formation_energy_with_spin_orbit_eV_per_atom": -1.866, "band_gap_with_spin_orbit_eV": 0.0, "states_at_fermi_level_with_spin_orbit_per_eV_per_atom": 0.31, "dimensions_of_bonding": 3, "is_polar": false, "nearest_neighbours_Å": {"Hf–S": 2.53, "Sc–S": 2.58}, "neighbours": {"Sc": "6 S at 2.58 Å [ScS₆ octahedron]", "Hf1": "6 S at 2.55 Å [HfS₆ octahedron]", "Hf2": "6 S (2 at 2.53 and 4 at 2.57 Å) [HfS₆ octahedron]", "S1": "3 Hf at 2.53 Å", "S2": "3 Hf (1 at 2.55 and 2 at 2.57 Å) and 1 Sc at 2.58 Å"}, "shortest_distances_of_other_pairs_Å": {"Hf–Hf": 3.59, "Sc–Hf": 3.67}, "lowest_mixture_of_other_formulas": [{"formula": "Hf5S8", "space_group": "R-3m", "share_of_atoms": 0.667, "formation_energy_eV_per_atom": -1.776, "structure_is_by_analogy": true}, {"formula": "Sc3S4", "space_group": "C2/m", "share_of_atoms": 0.179, "formation_energy_eV_per_atom": -2.217, "structure_is_by_analogy": true}, {"formula": "HfS2", "space_group": "P-3m1", "share_of_atoms": 0.154, "formation_energy_eV_per_atom": -1.804, "structure_is_from": "the Materials Project"}], "energy_above_that_mixture_meV_per_atom": -10}, "structure": {"cell": {"a": 7.188, "c": 18.139}, "sites": [["Sc", "3a", 0, 0, 0], ["Hf", "3b", 0, 0, 0.5], ["Hf", "9d", 0.5, 0, 0.5], ["S", "6c", 0, 0, 0.2465], ["S", "18h", 0.1653, 0.8347, 0.5834]], "relaxed_in": "r²SCAN", "before_relaxation": {"source": "a guess, made by putting other elements into another crystal's structure, and relaxing or resizing it with learned potentials", "space_group": "R-3m", "cell": {"a": 7.174, "c": 18.197}, "sites": [["Sc", "3a", 0, 0, 0], ["Hf", "3b", 0, 0, 0.5], ["Hf", "9d", 0.5, 0, 0.5], ["S", "6c", 0, 0, 0.2468], ["S", "18h", 0.1649, 0.8351, 0.5837]]}}, "notes_on_the_results": {"notes": ["Through its 6 S, Sc shares edges with 6 Hf, and corners with 6 Hf. Through its 6 S, Hf1 shares edges with 6 Hf, and corners with 6 Sc. Through its 6 S, Hf2 shares edges with 2 Sc and 6 Hf.", "The relaxed crystal is itself among the listed phases, one built by analogy with a form of ScZr₄S₈.", "No lower state came from starting with parallel spins."]}, "run_times": {"relaxation_and_ground_state": ["The learned potential PET-MAD, first guess at the structure, which DFT may not use (13 atoms): 23 s on 4 vCPUs (AMD EPYC).", "r²SCAN single point, 5 runs (13 atoms): from 11 s (5×5×5 k-mesh, light settings) to 26 s (7×7×7 k-mesh) on 4 vCPUs (AMD EPYC), summing to 99 s.", "r²SCAN relaxation (13 atoms, 162 k-points, 5 steps): 11 s on 16 vCPUs (AMD EPYC).", "r²SCAN single point with band energies (13 atoms, 6×6×6 k-mesh, bands at 101 k-points): 13 s on 16 vCPUs (AMD EPYC).", "r²SCAN single point with density of states (13 atoms, 4×4×4 k-mesh, 8×8×8 k-mesh for the density of states): 7 s on 16 vCPUs (AMD EPYC).", "r²SCAN+SOC single point with density of states (13 atoms, 4×4×4 k-mesh, 8×8×8 k-mesh for the density of states): 25 s on 16 vCPUs (AMD EPYC).", "Together these used 23 vCPU-minutes."]}}